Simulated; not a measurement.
{"formula": "Yb2MnSe4", "space_group": "Fd-3m", "property": "electric field gradients and quadrupole couplings", "method": {"name": "r²SCAN+rVV10", "program": "dft", "known_error": "These runs use the DFT code's usual PAW data, as the ground state did."}, "notes": ["The gradients are for atoms at rest. Vzz is the tensor's principal value of largest size. A coupling is the size of eQVzz/h, for the isotope's tabulated quadrupole moment Q (Stone, IAEA, INDC(NDS)-0833, 2021).", "Spin–orbit coupling is left out, which can move the gradients at and beside Yb. In our tests it moved some heavy elements' by next to nothing, and Bi's in Bi₂Se₃ by over half.", "The remaining notes are on the crystal's structure and ground state.", "r²SCAN binds trivalent Yb too weakly, by about 0.6 eV for each Yb atom beyond its usual error, and divalent YbCl₂ by 0.4, in our tests against measurement. It also puts Yb's filled 4f levels too high, which narrows the gap of a compound of divalent Yb or closes it.", "r²SCAN+rVV10 can give a metal moments that are too large, or that the real one lacks, and can choose the wrong order."], "caution": "Some of these results are doubtful; see the notes after them.", "values": {"sites": {"Yb": {"Vzz_1e21_V_per_m2": null}, "Mn": {"Vzz_1e21_V_per_m2": -0.01}, "Se": {"Vzz_1e21_V_per_m2": 7.49, "asymmetry": 0.0, "Vzz_axis": "towards a neighbouring Mn"}}}, "structure": {"origin_choice": 2, "cell": {"a": 11.393}, "sites": [["Yb", "16c", 0, 0, 0], ["Mn", "8b", 0.375, 0.375, 0.375], ["Se", "32e", 0.2475, 0.2475, 0.2475]], "relaxed_in": "r²SCAN+rVV10", "starting_structure": "a calculated one from the Materials Project"}, "ground_state": {"method": "r²SCAN+rVV10", "program": "dft", "energy_above_hull_meV_per_atom": 76, "magnetic_order": "ferrimagnetic"}, "notes_on_the_results": {"notes": ["In 10²¹ V/m², Vzz comes out as +5.35 (asymmetry 0.90) at Yb. That isn't given as a value, since the f shell may be partly filled, and this calculation can't be relied on for which of its orbitals are filled.", "Among the atoms of Se, Vzz lies along 4 different directions.", "By Löwdin's projections in the DFT code, Se's p orbital along the axis of Vzz holds 1.55 electrons, and the two across it 1.59 each on average. These counts move charge from anions to cations, so they compare only between sites with like neighbours, and to about 0.03 electron. In our tests an imbalance of under 0.2 electron followed the gradient poorly.", "At Mn, a coarser mesh of k-points may change the gradient by up to a quarter, or by 0.04 × 10²¹ V/m² where it is small.", "At Mn the asymmetry comes out as 0.00, and 55Mn's coupling and highest NQR line as 0.062 and 0.019 MHz. Only Vzz is given as a value, and it shows only that the gradient is near zero, since in a metal so small a one may be mostly the k-mesh's noise.", "The gradients are those of the magnetic state, whose order, uneven filling of the orbitals or slight distortion can give a site a gradient or an asymmetry that the structure's symmetry forbids. Where it makes a site's atoms differ, the largest is given. Vzz runs from +7.15 to +7.49 at Se and from +0.32 to +5.35 at Yb. An NQR line leaves out the hyperfine field of that order, which would split it.", "Where the asymmetry is near 1, Vzz's sign and axis say little.", "The remaining notes are on the crystal's structure and ground state.", "With an open 4f shell on Yb, the crystal may really have a gap: in our tests r²SCAN left none in NaYbS₂, to which HSE06 gave 2.2 eV."]}, "run_times": {"this_property": ["r²SCAN+rVV10 single point with electric field gradients (14 atoms, 8×8×8 k-mesh, spin-polarised): 63 s on 16 vCPUs (Intel Xeon).", "r²SCAN+rVV10 single point with electric field gradients on a coarser k-mesh as a check (14 atoms, 6×6×6 k-mesh, spin-polarised): 4.3 min on 4 vCPUs (Intel Xeon).", "r²SCAN+rVV10 single point (14 atoms, 6×6×6 k-mesh, spin-polarised): 2.5 min on 16 vCPUs (AMD EPYC).", "Together these used 74 vCPU-minutes."]}}